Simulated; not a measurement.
{"formula": "CsTbS2", "space_group": "R-3m", "property": "lattice thermal conductivity", "of": {"temperature_K": 300}, "method": {"name": "the phonons' Boltzmann equation with three-phonon, four-phonon and isotope scattering, and wave-like tunnelling between branches, on forces from r²SCAN+rVV10", "program": "Our DFT code, phono3py 4.13 and FourPhonon 1.3, with our own scripts for the force constants", "known_error": "In our test of r²SCAN near 300 K on 44 crystals that are bonded in three dimensions, it lay typically 13% above single crystals' measured values and 50% above polycrystals', and one in ten was off by a factor of 2."}, "notes": ["The crystal is taken as perfectly ordered, and any mixing of its elements on one kind of site, as in a solid solution, would usually lower the conductivity, and greatly if their masses differ widely.", "The conductivity is a mean over directions, for the perfect lattice as it is at 0 K, whether or not that survives to this temperature.", "The force constants were fitted to the forces in 108 randomly displaced supercells, with Born charges found by perturbation theory in our DFT code with r²SCAN.", "The strongest bonds set the cubic forces' share, which says little of a loosely held atom.", "The carriers' medians are weighted by the heat that each mode carries, and that of the free path needn't be the product of the other two. These medians follow whichever modes still carry the heat, so more scattering can raise them.", "Branches are counted from the lowest at each wavevector.", "The phonons' mesh has 3,969 wavevectors, and a listed mode's share of the heat is that of all its equivalent wavevectors together. The modes nearest Γ also stand for the longer waves that the mesh misses, so their shares, and those of the lowest frequencies, depend on the mesh.", "Tunnelling between branches is in the conductivity, and is left out of the shares of the heat and of the medians.", "The grains' walls are taken to scatter every phonon. The values by axis within one grain include tunnelling.", "The 4f levels of Tb, which scatter phonons and hold heat in a real crystal, are left out.", "Wavevectors q are in the reciprocal axes of the conventional cell.", "Our tests of these vibrations against measurement had no crystal with a partly filled 4f shell in the core.", "The remaining notes are on the crystal's structure and ground state.", "Tb is calculated as trivalent, with its 4f electrons held in the core, so their moment and levels are left out. Its PAW file is pslibrary's, regenerated with an added f projector that was set by agreement with VASP.", "The gap in r²SCAN+rVV10 is usually too narrow, but the 4f levels that are left out, above all Pr's and Tb's, can really lie inside a wide gap, and make the real one narrower still."], "caution": "Some of these results are doubtful; see the notes after them.", "values": {"conductivity_W_per_m_K": 4.0, "conductivity_by_axis_W_per_m_K": {"a": 4.5, "b": 4.5, "c": 2.9}, "isotopically_pure_conductivity_W_per_m_K": 4.0, "conductivity_in_100_nm_grains_W_per_m_K": 2.8, "conductivity_by_axis_within_one_100_nm_grain_W_per_m_K": {"a": 3.3, "b": 3.3, "c": 1.8}, "frequency_below_which_heat_is_carried_in_100_nm_grains_cm-1": {"50%": 59, "90%": 116}, "percent_of_heat_by_the_lowest_three_branches_in_100_nm_grains": 55, "lattice_thermal_diffusivity_mm2_per_s": 2.9, "isochoric_heat_capacity_MJ_per_m3_K": 1.36, "heat_carriers": {"median_free_path_nm": 27, "median_speed_km_per_s": 1.9, "median_lifetime_ps": 13, "percent_of_heat_capacity_that_carries_half_the_heat": 2.8}, "frequency_below_which_heat_is_carried_cm-1": {"50%": 50, "90%": 108}, "percent_of_heat_by_frequency_cm-1": {"0 to 20": 14, "20 to 40": 24, "40 to 60": 23, "60 to 80": 13, "80 to 100": 11, "100 to 120": 8, "120 to 140": 1, "140 to 160": 0, "160 to 180": 0, "180 to 200": 1, "over 200": 4}, "percent_of_heat_by_branch": {"1": 25, "2": 21, "3": 19, "4": 5, "5": 19, "6": 7, "7 to 12": 5}, "modes_that_carry_the_most_heat": [{"branch": 3, "at": "q = (1/21, 0, 0)", "equivalent_wavevectors": 6, "frequency_cm-1": 19, "speed_km_per_s": 4.2, "lifetime_ps": 73, "percent_of_heat": 3.3}, {"branch": 2, "at": "q = (1/21, 0, 1/3)", "equivalent_wavevectors": 6, "frequency_cm-1": 16, "speed_km_per_s": 2.5, "lifetime_ps": 140, "percent_of_heat": 2.1}, {"branch": 1, "at": "q = (0, 1/21, 1/3)", "equivalent_wavevectors": 6, "frequency_cm-1": 16, "speed_km_per_s": 2.6, "lifetime_ps": 140, "percent_of_heat": 2.1}, {"branch": 3, "at": "q = (0, 0, 1/3)", "equivalent_wavevectors": 2, "frequency_cm-1": 20, "speed_km_per_s": 4.2, "lifetime_ps": 110, "percent_of_heat": 2.0}, {"branch": 2, "at": "q = (1/21, 0, 0)", "equivalent_wavevectors": 6, "frequency_cm-1": 11, "speed_km_per_s": 2.6, "lifetime_ps": 87, "percent_of_heat": 1.4}, {"branch": 1, "at": "q = (1/21, 0, 1/3)", "equivalent_wavevectors": 6, "frequency_cm-1": 13, "speed_km_per_s": 1.9, "lifetime_ps": 160, "percent_of_heat": 1.3}, {"branch": 3, "at": "q = (0, 1/21, 1/3)", "equivalent_wavevectors": 6, "frequency_cm-1": 25, "speed_km_per_s": 3.9, "lifetime_ps": 36, "percent_of_heat": 1.2}, {"branch": 1, "at": "q = (1/21, 1/21, 1/3)", "equivalent_wavevectors": 12, "frequency_cm-1": 21, "speed_km_per_s": 2.5, "lifetime_ps": 48, "percent_of_heat": 1.1}], "heat_capacity_weighted_anharmonic_linewidth_percent_of_frequency": 1.7, "cubic_forces_at_classical_thermal_displacements_percent_of_harmonic": 21, "four_phonon_percent_of_heat_carrying_phonons_scattering": 13, "tunnelling_percent_of_conductivity": 2}, "structure": {"cell": {"a": 4.073, "c": 24.077}, "sites": [["Cs", "3a", 0, 0, 0], ["Tb", "3b", 0, 0, 0.5], ["S", "6c", 0, 0, 0.2279]], "relaxed_in": "r²SCAN+rVV10", "starting_structure": "a calculated one from the Materials Project"}, "ground_state": {"method": "r²SCAN+rVV10", "program": "our DFT code", "energy_above_hull_meV_per_atom": 0, "magnetic_order_without_4f_moments": "none"}, "notes_on_the_results": {"notes": ["The conductivity would be 22% higher without four-phonon scattering, and 5% lower in the relaxation-time approximation.", "Our own correction for the longest sound waves, which phono3py's mesh samples poorly, gives 7% of the conductivity.", "By the fitted force constants, the lowest optical mode at Γ is 59 cm⁻¹, moving the atoms mostly perpendicular to c, with 62% of its kinetic energy on Cs and 33% on Tb; and the lowest mode of the waves that double the cell, at q = (0, 0, 3/2), is 39 cm⁻¹, moving the atoms mostly perpendicular to c, with 79% of its kinetic energy on Tb and 21% on S. Under 40 cm⁻¹ the fit can be off by tens of cm⁻¹, and can hide a weak instability. A mode can be low because its atoms are heavy, so these shares needn't show which atom is held most loosely.", "A separate calculation of its harmonic spectrum, by frozen waves, found no imaginary mode at its own wavevectors."]}, "run_times": {"this_property": ["Drawing of randomly displaced supercells: 1 s on 4 vCPUs (Intel Xeon).", "Our DFT code, r²SCAN+rVV10 single point, 46 runs: from 5 s (24 atoms, 12 k-points) to 24 s (32 atoms, 24 k-points) on 16 vCPUs (AMD EPYC), summing to 8.5 min.", "Our DFT code, r²SCAN+rVV10 single point, 66 runs: from 7 s (16 atoms, 2×2×2 k-mesh) to 26 s (28 atoms, 8 k-points) on 4 vCPUs (AMD EPYC), summing to 17 min.", "Our DFT code, r²SCAN DFPT permittivity and Born charges with their ground state (4 atoms, 196 k-points, 256-point k-mesh for the field's response in a reduced basis, 672-point k-mesh for the sum of the electric susceptibility): 2.7 min on 4 vCPUs (Intel Xeon).", "phono3py and FourPhonon, phonon Boltzmann transport with three-phonon scattering and randomly sampled four-phonon processes, after a fit of force constants to given forces (4 atoms, 3,969 three-phonon q-points): 3.9 min on 16 vCPUs (Intel Xeon).", "Together these used 4.6 vCPU-hours."]}}